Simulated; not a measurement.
{"formula": "MnFe15", "space_group": "Pm-3m", "property": "orbital make-up of the electronic states", "method": {"name": "r²SCAN, with Löwdin's projections of the states", "program": "our DFT code", "known_error": "In our tests on 61 crystals, our DFT code and VASP agreed within 0.05 eV on a centre and 1 point on a share nine times in ten, but another choice of orbitals often changes a share by 10 to 60% of itself, and typically moves a centre by 0.1 eV, or by 0.3 for an early metal's d and 0.7 for a metal's p."}, "notes": ["Our DFT code projects the states on free atoms' orbitals, made orthogonal by Löwdin's method, and our own script averages over energy, so counts and shares are approximate.", "A shell's centre is the mean energy of the middle 80% of its filled states, over all its element's atoms, and its marks are the means around their 10% and 90% points. Its count includes its share of the bonds, so a formally empty shell has one too.", "Energies are from the Fermi level, and states are counted down to −12 eV. A shell may have gaps between its marks, so its centre is a mean and needn't be a level. Weight in a distant band can pull a mark far out, and the centre too.", "Densities of states are of both spins, and are converged to about 5%, except beside narrow peaks and in dips. Those at the Fermi level are averaged over about 0.1 eV, so beside a steep edge they take in its tail.", "The rest of the states lies in shells that aren't named, such as most elements' outer s, or in no orbital, as between the atoms. Most metals' empty p shells aren't projected on, so their neighbours' counts and shares take in part of that weight.", "The remaining notes are on the crystal's structure and ground state.", "r²SCAN puts the magnetic metals Cr, Fe and Co too low in energy beside many of their compounds, so one that has been made can seem unstable, most of all where that element is among its competing phases.", "r²SCAN can give a metal moments that are too large, or that the real one lacks, and can choose the wrong order."], "values": {"filled_shells": {"Mn 3d": {"electrons_per_atom": 5.5, "centre_eV": -3.84, "lower_mark_eV": -4.8, "upper_mark_eV": -1.5}, "Fe 3d": {"electrons_per_atom": 6.8, "centre_eV": -2.44, "lower_mark_eV": -4.5, "upper_mark_eV": -0.8}}, "states_at_the_fermi_level_per_eV_per_atom": 0.52, "mean_states_per_eV_per_atom_in_ranges_from_the_fermi_level": {"−1.5 to 0 eV": 1.34, "−0.3 to 0 eV": 0.63, "0 to 0.3 eV": 0.72, "0 to 1.5 eV": 0.65}, "shares_at_the_fermi_level_percent": {"Fe 3d": 74, "Mn 3d": 8, "the rest": 18}, "states_at_the_fermi_level_per_eV_per_atom_of_its_element": {"Mn 3d": 0.68, "Fe 3d": 0.41}}, "structure": {"cell": {"a": 5.732}, "sites": [["Mn", "1a", 0, 0, 0], ["Fe", "1b", 0.5, 0.5, 0.5], ["Fe", "3c", 0, 0.5, 0.5], ["Fe", "3d", 0.5, 0, 0], ["Fe", "8g", 0.2528, 0.2528, 0.2528]], "relaxed_in": "r²SCAN", "starting_structure": "a guess, made by putting other elements into another crystal's structure, and relaxing or resizing it with learned potentials"}, "ground_state": {"method": "r²SCAN", "program": "our DFT code", "energy_above_hull_meV_per_atom": 25, "magnetic_order": "ferrimagnetic"}, "notes_on_the_results": {"notes": ["Within 1.5 eV of the Fermi level the density of states, per eV and atom and averaged over about 0.1 eV, is highest (2.01) at the lower end of that range. Within 1.5 eV of the Fermi level it is lowest (0.32) at +0.70 eV."]}, "run_times": {"this_property": ["Our DFT code, r²SCAN single point with density of states (16 atoms, 6×6×6 k-mesh, 12×12×12 k-mesh for the density of states, spin-polarised): 47 s on 16 vCPUs (AMD EPYC)."]}}